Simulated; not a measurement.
{"reaction": "Sn(NMe2)(OH)3 → Sn(NMe2)(OH)2 + OH", "what": "Loss of OH from (dimethylamido)trihydroxotin as a radical, in the gas", "ligands": {"NMe2": "dimethylamido", "OH": "hydroxo"}, "about": "Each species is calculated as one uncharged molecule in vacuum, in its lowest form found, whatever its form in a real solid, liquid or vapour. Molecules are chosen to fill series, and some have never been made.", "series": ["Loss of OH from M(NMe2)(OH)3 as a radical, in the gas", "Loss of X from Sn(NMe2)X3 as a radical, in the gas", "Loss of OH from Sn(OH)3Z as a radical, in the gas", "Loss of OH from Sn(OH)ₙ(NMe2)₄₋ₙ as a radical, in the gas"], "method": {"program": "The DFT code, in Gaussian basis sets, with all electrons and scalar relativity (X2C).", "structures": "Shapes, conformers and spins were searched with the learned potential OrbMol-v2. The lowest few of each spin were then relaxed in PBE0-D3(BJ), which also gave the harmonic vibrations. That used x2c-TZVPPall on C and H, and the energies' basis on other atoms.", "energies": "Single points on those structures, each with a search for lower electronic states, in x2c-TZVPPall (quadruple zeta from K on) with added diffuse functions, and with no counterpoise correction. Open shells are unrestricted, and so is a singlet where that lowers it. Each species has the spin that is lowest in ωB97M-V, which is the main method. ωB97M(2) is a double hybrid.", "CCSD(T)": "On restricted Hartree–Fock orbitals, in x2c-TZVPPall, plus MP2's change on going to x2c-QZVPPall with added diffuse functions. Hf to Hg instead have cc-pwCVTZ-PP and cc-pwCVQZ-PP, with core potentials. The valence is correlated, with any shells just under it, and the rest is frozen. It isn't extrapolated to a complete basis. Where CCSD(T)'s reference wasn't Hartree–Fock's lowest determinant, both runs of MP2 kept that reference, by maximum overlap. ", "thermal_terms": "An ideal gas at 1 bar, of rigid rotors with PBE0-D3(BJ)'s unscaled harmonic vibrations. The entropy of modes under about 100 cm⁻¹ is damped by Grimme's formula. Only one conformer counts, so entropies and free energies of floppy molecules are rough. All the methods share these terms, and the spin–orbit shift.", "charges_and_bond_orders": "Intrinsic charges and spin populations come from the DFT code's own form of intrinsic atomic orbitals, and bond orders are Wiberg–Mayer indices in similar orbitals.", "spin_orbit_coupling": "Its shift is that of self-consistent two-component PBE0, in a triple-zeta basis with spin–orbit core potentials on heavy atoms. A light degenerate radical has its first-order lowering instead, and a free F, Cl or Br atom has its hydride's shift plus that lowering (an atom's from the DFT code's built-in PBE atom)."}, "check_against_measurements": "This reaction counts as unchecked, as the check had too few cases like it. On 36 measured main-group bond enthalpies (nearly all to H, halogens or alkyls, and none of them to Ga or In), ωB97M-V is off by a mean of 10 kJ/mol (3.1%), and passes the marks that were set beforehand.", "check_of_the_search": "Of 139 random reactions that were searched again, with 2.5 times the effort and other random starts, 0 of 263 species and 2 of 32 saddles came out over 4 kJ/mol lower. The largest fall in a barrier was 41 kJ/mol (13%). The reaction enthalpies moved by a mean of 0.1 kJ/mol (0.04%). That leaves out 1 whose repeat hadn't ended.", "doubts": ["Some of these results are doubtful; see the notes after them."], "products_less_reactants": {"enthalpy_at_298_K_kJ_per_mol": {"ωB97M-V": 358.9, "PBE0-D3(BJ)": 334.7, "r²SCAN-D4": 321.7, "ωB97M(2)": 366.2, "CCSD(T)": 365.0}, "agreement": "The 5 values agree on its sign. They span 44 kJ/mol, or 12% of ωB97M-V's.", "its_parts_kJ_per_mol": {"ωB97M-V electronic energy": 372.0, "spin–orbit shift": -1.0, "PBE0-D3(BJ) zero-point energy": -16.5, "heating to 298 K": 4.4}, "PBE0-D3(BJ)_entropy_at_298_K_J_per_mol_K": 155, "ωB97M-V_Gibbs_energy_at_1_bar_kJ_per_mol": {"298 K": 313, "500 K": 281, "700 K": 249}, "D3(BJ)_dispersion's_part_of_PBE0's_value_kJ_per_mol": 4.0}, "the_broken_bond_in_PBE0-D3(BJ)": {"ligand": "OH", "distances_Å": {"Sn–O": 1.958}, "bond_order": 0.72, "relaxed_force_constant_N_per_m": 329, "ligand's_intrinsic_charge_e": -0.49, "ligand's_Bader_charge_e": -0.63, "electronic_energy_to_part_the_unrelaxed_fragments_kJ_per_mol": 370, "their_relaxation_afterwards_kJ_per_mol": {"the rest": -24, "the ligand": 0}}, "ceilings_on_the_rate": {"method": "A rough ceiling, as no path was searched: the equilibrium constant, times the rate at which the two products would rejoin if every collision of hard spheres 5 Å across did so, and at most kT/h. A barrier to rejoining, a change of spin or the need to line up makes the real rate lower, perhaps by powers of ten. It's the forward rate alone, in the high-pressure limit, so a small molecule at a reactor's pressure can be far slower, and a surface far faster. The rates aren't checked against measurements, and an error of 10 kJ/mol changes one 8-fold at 300 °C. The methods share their entropies, whose error can be tenfold too, and isn't in the spread.", "200 °C": {"log10_of_the_rate_per_s": {"ωB97M-V": -21.5, "PBE0-D3(BJ)": -18.8, "r²SCAN-D4": -17.4, "ωB97M(2)": -22.3, "CCSD(T)": -22.1}, "spread_across_methods_in_powers_of_ten": 4.9, "in_ωB97M-V": {"set_by": "the products' parting", "ΔH_kJ_per_mol": 359, "log10_of_the_prefactor_of_exp(−ΔH/RT)_per_s": 18.2}}, "300 °C": {"log10_of_the_rate_per_s": {"ωB97M-V": -14.6, "PBE0-D3(BJ)": -12.4, "r²SCAN-D4": -11.2, "ωB97M(2)": -15.2, "CCSD(T)": -15.1}, "spread_across_methods_in_powers_of_ten": 4.1, "in_ωB97M-V": {"set_by": "the products' parting", "ΔH_kJ_per_mol": 359, "log10_of_the_prefactor_of_exp(−ΔH/RT)_per_s": 18.1}}, "400 °C": {"log10_of_the_rate_per_s": {"ωB97M-V": -9.7, "PBE0-D3(BJ)": -7.9, "r²SCAN-D4": -6.8, "ωB97M(2)": -10.3, "CCSD(T)": -10.2}, "spread_across_methods_in_powers_of_ten": 3.5, "in_ωB97M-V": {"set_by": "the products' parting", "ΔH_kJ_per_mol": 358, "log10_of_the_prefactor_of_exp(−ΔH/RT)_per_s": 18.0}}}, "species": [{"species": "Sn(NMe2)(OH)3", "name": "(dimethylamido)trihydroxotin", "formula": "C2H9NO3Sn", "spin": "singlet", "starts_relaxed": {"by the learned potential": 32, "by DFT, until clearly higher": 2}, "in_PBE0-D3(BJ)": {"bonds_to_the_centre": [{"ligand": "NMe2", "count": 1, "distances_Å": {"Sn–N": 1.993}, "bond_order": 0.82, "relaxed_force_constant_N_per_m": 280, "ligand's_intrinsic_charge_e": -0.33}, {"ligand": "OH", "count": 3, "distances_Å": {"Sn–O": 1.957}, "bond_order": 0.73, "relaxed_force_constant_N_per_m": 330, "ligand's_intrinsic_charge_e": -0.49}], "angles_degrees": {"N–Sn–O": [105, 110, 119], "O–Sn–O": [102, 107, 114]}, "centre's_charge_e": {"intrinsic": 1.78, "Bader": 2.39}, "dipole_moment_D": 1.06, "highest_filled_level_eV": -6.6, "orbital_gap_eV": 5.23, "zero_point_energy_kJ_per_mol": 318.8, "entropy_at_298_K_J_per_mol_K": 452, "strongest_harmonic_infrared_bands_[cm⁻¹,km/mol]": [[627, 175], [641, 114], [860, 184], [2978, 177], [3906, 146]], "atoms_Å": "Sn 0.000 0.000 0.000; C -2.262 -1.684 -0.958; N -1.575 -1.203 0.220; C -1.571 -2.150 1.312; H -1.841 -2.624 -1.345; H -2.228 -0.939 -1.753; H -3.316 -1.869 -0.720; H -1.046 -1.741 2.178; H -2.601 -2.360 1.623; H -1.103 -3.109 1.049; O 0.379 0.908 1.692; H -0.367 1.393 2.046; O 1.741 -0.781 -0.438; H 2.391 -0.609 0.247; O -0.492 1.194 -1.464; H 0.269 1.473 -1.975"}}, {"species": "Sn(NMe2)(OH)2", "name": "(dimethylamido)dihydroxotin", "formula": "C2H8NO2Sn", "spin": "doublet", "⟨S²⟩_in_ωB97M-V": 0.768, "starts_relaxed": {"by the learned potential": 32, "by DFT, until clearly higher": 2}, "in_PBE0-D3(BJ)": {"bonds_to_the_centre": [{"ligand": "NMe2", "count": 1, "distances_Å": {"Sn–N": 2.123}, "bond_order": 0.83, "relaxed_force_constant_N_per_m": 81, "ligand's_intrinsic_charge_e": -0.05}, {"ligand": "OH", "count": 1, "distances_Å": {"Sn–O": 2.0}, "bond_order": 0.74, "relaxed_force_constant_N_per_m": 259, "ligand's_intrinsic_charge_e": -0.5}, {"ligand": "OH", "count": 1, "distances_Å": {"Sn–O": 1.989}, "bond_order": 0.75, "relaxed_force_constant_N_per_m": 269, "ligand's_intrinsic_charge_e": -0.51}], "angles_degrees": {"N–Sn–O": [97, 98], "O–Sn–O": [101]}, "centre's_charge_e": {"intrinsic": 1.07, "Bader": 1.52}, "centre's_intrinsic_spin_population": 0.29, "dipole_moment_D": 2.94, "highest_filled_level_eV": -6.34, "orbital_gap_eV": 2.72, "zero_point_energy_kJ_per_mol": 279.8, "entropy_at_298_K_J_per_mol_K": 424, "strongest_harmonic_infrared_bands_[cm⁻¹,km/mol]": [[564, 115], [578, 120], [1239, 96], [2991, 158], [3915, 91]], "atoms_Å": "Sn 0.000 0.000 0.000; C 2.352 1.953 -0.444; N 0.919 1.855 -0.470; C 0.294 2.695 -1.456; H 2.764 1.281 0.308; H 2.632 2.980 -0.177; H 2.814 1.737 -1.417; H 0.665 2.510 -2.473; H -0.787 2.559 -1.433; H 0.518 3.743 -1.219; O 0.631 -0.093 1.895; H 0.883 -0.974 2.174; O -1.852 0.680 0.252; H -2.029 0.845 1.182"}}, {"species": "OH", "name": "hydroxyl radical", "formula": "HO", "smiles": "[OH]", "spin": "doublet", "⟨S²⟩_in_ωB97M-V": 0.753}], "notes_on_the_results": {"doubts": ["The DFT code warned of Sn(NMe2)(OH)2 in CCSD(T) (large singles, reference not lowest), so that method's value is less sure."]}, "run_times": ["search over shapes, conformers and spins, with the learned potential OrbMol-v2, 3 runs (2 to 16 atoms): 14 to 227 s each on 4 vCPUs (AMD EPYC, Intel Xeon).", "PBE0-D3(BJ) relaxations and vibrations, in the DFT code, 2 runs (14 to 16 atoms): 188 to 362 s each on 8 vCPUs (AMD EPYC).", "single points in four functionals, with PBE0's charges and bond orders, in the DFT code, 2 runs (14 to 16 atoms): 82 to 110 s each on 8 vCPUs (AMD EPYC).", "PBE0-D3(BJ) relaxations and vibrations, in the DFT code (2 atoms): 5 s on 4 vCPUs (AMD EPYC).", "single points in four functionals, with PBE0's charges and bond orders, in the DFT code (2 atoms): 8 s on 4 vCPUs (AMD EPYC).", "PBE0 single points without and with spin–orbit coupling, in the DFT code, 3 runs (2 to 16 atoms): 4 to 112 s each on 4 vCPUs (AMD EPYC).", "CCSD(T) in a triple-zeta basis, and MP2 in a quadruple-zeta one, in the DFT code, 3 runs (14 to 16 atoms): 256 to 1,317 s each on 16 vCPUs (AMD EPYC).", "CCSD(T) in a triple-zeta basis, and MP2 in a quadruple-zeta one, in the DFT code (2 atoms): 3 s on 4 vCPUs (AMD EPYC).", "PBE0-D3(BJ) single points of the two unrelaxed fragments, in the DFT code (14 atoms): 10 s on 4 vCPUs (AMD EPYC)."]}